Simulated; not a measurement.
{"formula": "Cu2SiTe3", "space_group": "Cc", "property": "Pockels effect", "method": {"name": "r²SCAN perturbation theory for χ⁽²⁾, the Raman tensors and the Born charges, and r²SCAN+rVV10 finite displacements for the vibrations at Γ, in a clamped cell at 0 K and at low optical frequency", "program": "The DFT code, with our own scripts for combining those by Veithen, Gonze and Ghosez's formula", "known_error": "The error of these figures isn't known, since our tests against measurement counted no such run."}, "notes": ["Copper's filled 3d levels lie too high in r²SCAN, which often makes the gap far too narrow, so the electrons' response may be several times too large.", "If spin–orbit coupling, which this response leaves out, makes the real gap narrower than r²SCAN's is without it, the electrons' response is probably larger, and if it closes or inverts the gap these values don't hold.", "The remaining notes are on the crystal's structure and ground state.", "The ground state's two gaps alone don't show whether spin–orbit coupling has inverted the bands.", "r²SCAN+rVV10 puts Cu's and Ag's filled d levels too high, so such a compound's gap is typically 0.6 to 1.1 eV too narrow, and can close.", "With spin–orbit coupling a gap in r²SCAN+rVV10 is usually too narrow, unless the bands are inverted, so it needn't be nearer the real one than the gap without."], "caution": "Some of these results are doubtful; see the notes after them.", "structure": {"cell": {"a": 7.191, "b": 12.532, "c": 7.208, "beta": 108.97}, "sites": [["Cu", "4a", 0, 0.0851, 0], ["Cu", "4a", 0.0127, 0.2534, 0.5045], ["Si", "4a", 0.0219, 0.415, 0.0201], ["Te", "4a", 0.3799, 0.084, 0.1345], ["Te", "4a", 0.3858, 0.2481, 0.6329], ["Te", "4a", 0.391, 0.4151, 0.1265]], "relaxed_in": "r²SCAN+rVV10", "starting_structure": "a calculated one from the Materials Project"}, "values": {"largest_r_pm_per_V": null, "largest_n3r_pm_per_V": null, "largest_n3r_over_the_permittivity_along_the_field_pm_per_V": null}, "ground_state": {"method": "r²SCAN+rVV10", "program": "dft", "energy_above_hull_meV_per_atom": 21, "magnetic_order": "none"}, "notes_on_the_results": {"notes": ["This run failed a check, so its figures are only in these notes, as calculated, and aren't given as values. In r²SCAN+rVV10 the least direct gap is only 0.52 eV, under our limit of 0.7 eV, below which a response of third order depends strongly on the gap, and may not be converged.", "The electrons' response keeps r²SCAN's own gap, which is about 0.5 eV on its k-mesh, though a mesh can miss the band edges. The cell is clamped, as above its acoustic resonances, so the part that a piezoelectric strain adds is left out.", "r in pm/V, with its electrons' and its ions' parts in brackets, and x along a, y along b and z normal to both: r₂₃ = −9.01 (−9.33, +0.33), r₂₁ = +8.84 (+8.43, +0.41), r₆₂ = +8.61 (+8.44, +0.16), r₄₂ = −8.11 (−7.79, −0.32), r₁₁ = −7.86 (−7.95, +0.09), r₁₃ = −7.10 (−7.70, +0.60), and the other independent entries are smaller.", "The largest coefficient for any polarisation of the light and direction of the field is 14.6 pm/V, for light polarised at θ = 68° from z and φ = 118° from x, and a field at θ = 63° from z and φ = 121° from x. The clamped permittivity along that field is 15.7.", "Of that coefficient, taken as positive, the electrons give +14.3 pm/V and the ions +0.29. The ions' largest part comes from the vibration at 272 cm⁻¹ (−0.20 pm/V, with its kinetic energy 85% on Si and 14% on Te).", "The electrons' refractive index n at low frequency is 3.640 for light polarised at θ = 79° from z and φ = 0° from x; 3.722 along b; 4.017 at θ = 11° from z and φ = 180° from x (x lies along a, and z is normal to a and b). A field E changes the refractive index n by −n³rE/2.", "The product n³r reaches 786 pm/V, for about the same light and field as r.", "The ratio of n³r to the clamped permittivity along the field reaches 51.9 pm/V, for light polarised at θ = 58° from z and φ = 119° from x, and a field at θ = 79° from z and φ = 120° from x. There n is 3.810, the clamped permittivity is 15.0, and r is 14.0 pm/V, of which the electrons give +13.5 pm/V and the ions +0.48. The ions' largest part comes from the vibration at 324 cm⁻¹ (+0.15 pm/V, with its kinetic energy 89% on Si and 11% on Te).", "The remaining notes are on the crystal's structure and ground state.", "Only estimates put some other structures of this formula higher, so one may still be lower. They rest on stored DFT results in the DFT code's r²SCAN, shifted by a fit to the scale of the DFT code's r²SCAN+rVV10. Only the shift depends on structures that a learned potential relaxed."]}, "run_times": {"this_property": ["r²SCAN DFPT Raman tensors and χ⁽²⁾ with their ground state (12 atoms, 4×4×4 k-mesh, 360-point k-mesh for the density and further k-points of its own for the field's response): 1.8 h on 16 vCPUs (Intel Xeon).", "r²SCAN+rVV10 finite-difference Γ-point phonons with their ground state (12 atoms, 135 k-points): 18 s on one H100 GPU.", "r²SCAN DFPT permittivity and Born charges with their ground state (12 atoms, 135 k-points, further k-points of its own for the field's response): 14 min on 4 vCPUs (Intel Xeon 6975P-C).", "Together these used 30 vCPU-hours and 18 s of an H100."]}}